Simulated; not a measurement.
{"formula": "LiAg2PS4", "space_group": "I-42m", "property": "point defect", "of": {"defect": "interstitial H"}, "method": {"name": "r²SCAN supercell at one k-point, searched from several starting structures in PBEsol, corrected for its size, and set against HSE06's band edges", "program": "VASP 6.6.1, with our DFT code for the band edges and the permittivity, and pydefect 0.10.1 for the correction"}, "notes": ["Charges from +1 to −1 were calculated, in a supercell of 48 atoms whose images lie 10.4 Å apart. There, at one mean-value k-point, away from Γ, VASP relaxed twelve defect structures with PBEsol, and then, with r²SCAN, the best at each charge that the defect held. A relaxation stops, often at its first step in the second functional, once it is predicted to gain under 4 meV more in the first or 8 meV in the second, and that gain is counted. One that runs out of steps may have up to 50 meV left. The size correction (after Kumagai and Oba) uses a static permittivity of 8.2 to 8.6 by axis.", "H₂ is taken as no richer than at 1000 K and 1 bar, and all else is at 0 K. Steam and hydrogen's other gaseous compounds are counted only as solids at 0 K, so in a crystal that hydrogen reduces easily the true formation energy is higher.", "Only its likeliest places were calculated, so a lower one may have been missed. Only the nearest neighbours are listed, so longer bonds may be left out. HSE06 often makes so wide a gap too narrow, by a few tenths of an eV or, in the widest, by over 2 eV, so levels may lie further from one edge or both than is given, and one just inside the true gap may be missed. The edges' error also passes into the formation energies of charged states, and of those with a shallow or localised carrier.", "The remaining notes are on the crystal's structure and ground state.", "r²SCAN puts Cu's and Ag's filled d levels too high, so such a compound's gap is typically 0.6 to 1.1 eV too narrow, and can close."], "values": {"host_band_gap_eV": 2.76, "stable_charges": [1, -1], "transition_levels": [{"charges": "+1/-1", "above_valence_band_eV": 1.36, "below_conduction_band_eV": 1.4}], "formation_energy_with_fermi_level_at_valence_band_top_eV": {"+1": 0.39, "-1": 3.12}, "formation_energy_with_fermi_level_in_mid_gap_eV": 1.73, "growth_for_these_energies": {"favours_the_defect": "most", "chemical_potentials_from_elements_at_0_K_eV": {"H": -0.71}, "in_equilibrium_with": ["H₂ gas at 1000 K and 1 bar"]}}, "structure": {"cell": {"a": 5.605, "c": 10.832}, "sites": [["Li", "2a", 0, 0, 0], ["Ag", "4d", 0, 0.5, 0.25], ["P", "2b", 0, 0, 0.5], ["S", "8i", 0.2147, 0.2147, 0.393]], "relaxed_in": "r²SCAN", "starting_structure": "a calculated one from the Open Quantum Materials Database"}, "ground_state": {"method": "r²SCAN", "program": "our DFT code", "energy_above_hull_meV_per_atom": 22, "magnetic_order": "none"}, "notes_on_the_results": {"notes": ["Aligned by the mean electrostatic potential, HSE06's valence-band top lies 0.50 eV below r²SCAN's, and its conduction-band bottom 0.26 eV above r²SCAN's, whose gap is 2.01 eV with the supercell's settings. Unless it is said below, a deep level stays put while those edges move, so its depth changes by that edge's shift.", "The level (+1/−1) takes more than one electron at once (negative U), and there the charge 0 lies 0.30 eV higher with its hole self-trapped (and its self-interaction taken out).", "At a charge of +1, it has 1 S at 1.37 Å, and one Ag atom has moved 0.8 Å away from it. At a charge of −1, it has 1 S at 1.36 Å, and one S atom has moved 1.1 Å towards it.", "The following capture's numbers are only for information, and aren't settled, since one of its two states is never stable. At a charge of 0 the defect can capture an electron from the conduction-band bottom, which frees 1.70 eV. The atoms then move, by 3.4 amu^½ Å in mass-weighted distance, and give 0.63 eV to phonons, so the emission peaks at 1.06 eV. Of that relaxation, 0.19 eV is the correction for the cell's size, mostly for the ions' polarisation beyond it. The motion and its forces are only those within the cell. By the forces that set off that motion, the phonons' mean energy is 48 meV, and so the Huang–Rhys factor is 13. That makes the band 0.41 eV wide at half its height in the cold, and 0.48 eV at 300 K. The two states' parabolas cross 0.45 eV up, which is the classical barrier to capture without light. Any error in HSE06's gap passes into these energies. This capture is at the level (0/−1), 1.06 eV above the valence-band top and 1.70 eV below the conduction-band bottom. That isn't among the levels above, since the state at a charge of 0 misses being stable by 0.30 eV where it comes nearest. In that state the hole traps itself. 28% of its orbital is on one P, with 37% in all on three S and 13% in all on two Ag nearby. The P's 3 bonds to S, of 2.12 Å, shorten by 0.07 Å. The P moves 0.26 Å relative to those neighbours.", "H is bonded at −1 as it is at +1, so it isn't a hydride there, and the two electrons are on the host.", "With the Fermi level at the valence-band top, the formation energy is 2.05 eV at a charge of 0. By these runs that charge is never stable."], "on_the_method": {"known_error": "This sort of defect wasn't checked systematically, but donors' levels deeper than 0.1 eV were 0.4 eV from measured ones on average, and anion vacancies' 0.6 eV; formation energies were 0.5 eV off for Schottky and Frenkel pairs, nearly all in halides, and a like calculation of neutral oxygen vacancies was 0.8 eV off."}}, "run_times": {"this_property": ["Our DFT code, r²SCAN single point (8 atoms, 75 k-points): 4 s on 4 vCPUs (AMD EPYC).", "Our DFT code, HSE06 single point with band energies (8 atoms, 75 k-points, bands at 3 k-points): 31 s on 16 vCPUs (AMD EPYC).", "Our DFT code, r²SCAN single point with band energies (8 atoms, 5×5×5 k-mesh, bands at 4 k-points): 5 s on 4 vCPUs (AMD EPYC).", "Our DFT code, r²SCAN DFPT Γ-point phonons, permittivity and Born charges with their ground state (8 atoms, 5×5×5 k-mesh, further k-points of its own for the field's response): 17 s on 16 vCPUs (AMD EPYC).", "pydefect, finite-size charge corrections, 15 runs: 2 to 3 s each on 4 vCPUs (AMD EPYC), summing to 36 s.", "Its runs, timed or not, include those on the perfect crystal, and any on an element, but not those behind its hull of competing phases."]}}